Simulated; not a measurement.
{"formula": "Tl3HoSb2Se6", "space_group": "C2/m", "property": "electric field gradients and quadrupole couplings", "method": {"name": "r²SCAN+rVV10", "program": "our DFT code", "known_error": "In our tests on 74 crystals, 83 quadrupole couplings of various elements lay typically 10% from the measured ones, and within 25% four times in five, though small ones can be far off."}, "notes": ["The gradients are for atoms at rest. Vzz is the tensor's principal value of largest size. A coupling is the size of eQVzz/h, for the isotope's tabulated quadrupole moment Q (Stone, IAEA, INDC(NDS)-0833, 2021). A site's number counts its element's sites in the structure's order.", "Spin–orbit coupling is left out, which can move the gradients at and beside Tl and Sb. In our tests it moved some heavy elements' by next to nothing, and Bi's in Bi₂Se₃ by over half.", "We haven't compared a gradient at Tl1 and Tl2 with measurement, so the known error doesn't cover it.", "Any hyperfine field from the 4f moments of Ho is left out.", "The remaining notes are on the crystal's structure and ground state.", "Ho is calculated as trivalent, with its 4f electrons held in the core, so their moment and levels are left out. Its PAW file is pslibrary's, regenerated with an added f projector that was set by agreement with VASP.", "Without spin–orbit coupling, a narrow gap in r²SCAN+rVV10 of a compound of Sb, Te, Hg or Tl can be too wide as well as too narrow.", "With spin–orbit coupling a gap in r²SCAN+rVV10 is usually too narrow, so it needn't be nearer the real one than the gap without.", "The ground state's values with spin–orbit coupling are our DFT code's without it, plus the changes that VASP finds in r²SCAN, since our DFT code can't add it with our PAW files that hold 4f electrons in the core."], "caution": "The crystal's structure or ground state is in some doubt; see the notes after the results.", "structure": {"cell": {"a": 7.19, "b": 12.454, "c": 7.944, "beta": 107.54}, "sites": [["Tl", "2a", 0, 0, 0], ["Tl", "4g", 0, 0.3343, 0], ["Ho", "2d", 0, 0.5, 0.5], ["Sb", "4h", 0, 0.1666, 0.5], ["Se", "4i", 0.2384, 0, 0.7075], ["Se", "8j", 0.2351, 0.3348, 0.7093]], "relaxed_in": "r²SCAN+rVV10", "starting_structure": "a calculated one from the Alexandria database"}, "values": {"sites": {"Tl1": {"Vzz_1e21_V_per_m2": -6.59, "asymmetry": 0.48}, "Tl2": {"Vzz_1e21_V_per_m2": -6.58, "asymmetry": 0.25}, "Ho": {"Vzz_1e21_V_per_m2": null}, "Sb": {"Vzz_1e21_V_per_m2": -1.75, "asymmetry": 0.07, "Vzz_axis": "at 56° to its shortest bond (to Se)", "isotope": "121Sb", "quadrupole_coupling_size_MHz": 23.0, "highest_NQR_line_MHz": 6.91}, "Se1": {"Vzz_1e21_V_per_m2": -16.2, "asymmetry": 0.04}, "Se2": {"Vzz_1e21_V_per_m2": -15.8, "asymmetry": 0.02}}}, "ground_state": {"method": "r²SCAN+rVV10", "program": "our DFT code", "energy_above_hull_meV_per_atom": 5, "magnetic_order_without_4f_moments": "none"}, "notes_on_the_results": {"notes": ["In 10²¹ V/m², Vzz comes out as +3.26 (asymmetry 0.25) at Ho. That isn't given as a value, since the 4f electrons are frozen as a round shell, which leaves out their own gradient.", "By Löwdin's projections, Sb's p orbital along the axis of Vzz holds 0.80 electrons, and the two across it 0.79 each on average. These counts move charge from anions to cations, so they compare only between sites with like neighbours, and to about 0.03 electron. In our tests an imbalance of under 0.2 electron followed the gradient poorly.", "The remaining notes are on the crystal's structure and ground state.", "The ground state's band edges weren't searched for again with spin–orbit coupling, so its gap with that may be too wide."]}, "run_times": {"this_property": ["Our DFT code, r²SCAN+rVV10 single point with electric field gradients (12 atoms, 108 k-points): 7 s on 16 vCPUs (AMD EPYC).", "Our DFT code, r²SCAN+rVV10 single point (12 atoms, 108 k-points): 10 s on 16 vCPUs (AMD EPYC).", "Together these used 4.5 vCPU-minutes."]}}